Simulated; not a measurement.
{"formula": "Hf3VSe8", "space_group": "R-3m", "property": "electric field gradients and quadrupole couplings", "method": {"name": "r²SCAN+rVV10", "program": "dft", "known_error": "In our tests on 74 crystals, none a known magnet or with a U, 83 quadrupole couplings lay typically 10% from the measured ones, but small ones can be far off, and in four salts with nearly degenerate d orbitals Fe's Mössbauer splittings were mostly 1.6 to 3 times too large."}, "notes": ["Spin–orbit coupling is left out, which can move the gradients at and beside Hf. In our tests it moved some heavy elements' by next to nothing, and Bi's in Bi₂Se₃ by over half.", "The gradients are those of the magnetic state, whose order, uneven filling of the orbitals or slight distortion can give a site a gradient or an asymmetry that the structure's symmetry forbids.", "The remaining notes are on the crystal's structure and ground state.", "Without a U, r²SCAN+rVV10 can turn an insulating sulfide or selenide with moments into a metal, as r²SCAN did GaV₄S₈ in our tests, though most such metals had no gap in HSE06 either.", "r²SCAN+rVV10 can give a metal moments that are too large, or that the real one lacks, and can choose the wrong order."], "caution": "Some of these results are doubtful; see the notes after them.", "values": {"sites": null}, "structure": {"cell": {"a": 7.356, "c": 19.032}, "sites": [["Hf", "9d", 0.5, 0, 0.5], ["V", "3b", 0, 0, 0.5], ["Se", "6c", 0, 0, 0.2504], ["Se", "18h", 0.1612, 0.8388, 0.581]], "relaxed_in": "r²SCAN+rVV10", "starting_structure": "a calculated one from the Alexandria database"}, "ground_state": {"method": "r²SCAN+rVV10", "program": "dft", "energy_above_hull_meV_per_atom": 51, "magnetic_order": "ferromagnetic", "kind_of_order_is_decided_in_this_method": false}, "notes_on_the_results": {"notes": ["The gradients are for atoms at rest. Vzz is the tensor's principal value of largest size, in 10²¹ V/m², and η its asymmetry. C_Q is the size of eQVzz/h, for ⁵¹V, which has spin 7/2 and Q = −52 mb (Stone, IAEA, INDC(NDS)-0833, 2021). A site's number counts its element's sites in the structure's order. None is given as a value, since a gradient at V didn't settle.", "The gradient at V didn't settle, since its Vzz of about +2.86 changes by 2.63 on a coarser mesh of k-points.", "Vzz at other sites: Hf −7.54 to −7.17, Se1 −1.34, Se2 +6.54 to +7.05.", "At another element's site that isn't called unsure, a coarser mesh of k-points may change the gradient by up to a quarter, or by 0.04 × 10²¹ V/m² where it is small.", "The remaining notes are on the crystal's structure and ground state.", "The magnetic order is undecided, since the lowest states are too close to rank with confidence."]}, "run_times": {"this_property": ["r²SCAN+rVV10 single point with electric field gradients, 2 runs (12 atoms, spin-polarised): 2.5 min (300 k-points) and 6.5 min (675 k-points) on 16 vCPUs (Intel Xeon)."]}}